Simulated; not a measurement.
{"formula": "AgBSe2", "space_group": "P2_1", "property": "effective masses", "method": {"name": "r²SCAN without spin–orbit coupling or phonons, as the bare bands' conductivity masses, averaged over each edge's carriers at 300 K", "program": "The DFT code and BoltzTraP2 26.3.1", "known_error": "In our tests against HSE06 with spin–orbit coupling, r²SCAN's mean masses were 8% off for the electrons of 12 semiconductors and 13% off for the holes of nine, which were mostly too light."}, "notes": ["A carrier's mass is the harmonic mean over directions.", "The distance to the next band is the least at one k-point, among the states within 0.1 eV of the edge.", "Coordinates of k are in the reciprocal axes of the conventional cell.", "The remaining notes are on the crystal's structure and ground state.", "r²SCAN puts Cu's and Ag's filled d levels too high, so such a compound's gap is typically 0.6 to 1.1 eV too narrow, and can close."], "caution": "The crystal's structure or ground state is in some doubt; see the notes after the results.", "structure": {"cell": {"a": 4.465, "b": 5.933, "c": 6.9, "beta": 97.69}, "sites": [["Ag", "2a", 0.0804, 0, 0.4736], ["B", "2a", 0.1028, 0.5168, 0.1059], ["Se", "2a", 0.1504, 0.1806, 0.1015], ["Se", "2a", 0.3415, 0.6429, 0.3357]], "relaxed_in": "r²SCAN", "starting_structure": "a calculated one from the Alexandria database"}, "values": {"electron_mass_mₑ": 0.74, "electron_masses_by_direction_mₑ": {"along b": 0.37, "at 9° from [10−1]": 1.2, "at 21° from the normal to the bc plane": 1.9}, "electron_density_of_states_mass_mₑ": 1.4, "effective_density_of_conduction_states_at_300_K_per_cm3": 4.1e+19, "conduction_bottom_at": "near k = (0.48, 0, 0.15)", "distance_to_the_next_conduction_band_eV": 1.65, "hole_mass_mₑ": 0.63, "hole_masses_by_direction_mₑ": {"along b": 0.29, "at 5° from a": 0.9, "at 5° from the normal to the ab plane": 4.5}, "hole_density_of_states_mass_mₑ": 1.0, "effective_density_of_valence_states_at_300_K_per_cm3": 2.5e+19, "valence_top_at": "Γ", "distance_to_the_next_valence_band_eV": 0.76}, "ground_state": {"method": "r²SCAN", "program": "dft", "energy_above_hull_meV_per_atom": 87, "magnetic_order": "none"}, "notes_on_the_results": {"notes": ["The remaining notes are on the crystal's structure and ground state.", "Another structure of this formula, one built by analogy with a form of CuBSe₂, in space group I-42d, lies 34 meV per atom below the crystal."]}, "run_times": {"this_property": ["r²SCAN single point with band energies, 2 runs (8 atoms, 54 k-points): 5 s (bands at 1 k-point) and 33 s (bands at 93 k-points) on 4 vCPUs.", "r²SCAN single point with band energies, 4 runs (8 atoms, 54 k-points): from 5 s (bands at 247 k-points) to 11 s (bands at 320 k-points) on 16 vCPUs (AMD EPYC), summing to 32 s.", "BoltzTraP2, band interpolation and Boltzmann transport (8 atoms, 2 bands, 587 irreducible k-points): 6 s on 4 vCPUs (AMD EPYC).", "Together these used 11 vCPU-minutes."]}}